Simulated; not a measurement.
{"material": "I4/mcm Mo₂B(211) on I4/mcm Mo₅Si₃(110)", "family": "joints between two conductors", "design": {"substrate": "Mo5Si3", "film": "Mo2B", "fit": 1}, "method": "One abrupt interface between two stoichiometric slabs in vacuum, at 0 K, with the film strained to the substrate. Indices are on the axes of each space group's standard setting. Each crystal was relaxed beforehand in r²SCAN+rVV10 in VASP. The learned potential PET-MAD ranked its faces and endings, and with D3 chose the arrangement, and but for magnetic metals and some other magnets set the film's thinning and inner displacements and each slab's far face, which DFT holds as they are. r²SCAN+rVV10 in our DFT code (PAW, 480 eV, dipole correction) relaxed up to 6 Å on each side of the interface, and the same atoms of each slab alone, for up to three pairs of endings. The values are those of the pair with the highest work of separation less the cost of its two cuts, which is the potential's less what the bare slabs gain in DFT.", "check_against_measurements": {"summary": "The works were compared with published values for 30 pairs. The 6 pairs of solid elements, whose values rest on estimated surface energies, were 0.27 J/m² off (root mean square), but the 24 of a metal on a carbide, nitride or boride, mostly measured as liquid drops and then raised by 28% (the median by which the solid metals' calculated surface energies exceed their liquids' measured surface tensions), were 1.3 J/m² too high on average, and their differences hardly beat predicting none (1.15 against 1.26 J/m²). The work functions of 41 faces, nearly all of elements, were 0.31 eV off, and 0.11 eV too low on average. Works between other compounds, and the distance, are unchecked. About a fifth of the library was added after this comparison: most of its magnets, ordered alloys and semimetals, every crystal of over 24 atoms, and those with Pr, Nd or a noble gas.", "properties": {"work of separation": {"bar": "missed, with an error in a change of 1.18 J/m², against a bar of 0.45 and 1.44 for predicting no change", "least_change_taken_as_resolved": "1.45 J/m²"}, "contact potential": {"bar": "missed, with an error in a change of 0.41 eV, against a bar of 0.30 and 0.82 for predicting no change", "least_change_taken_as_resolved": "0.45 eV"}}}, "warnings": ["Nothing tests how far the two crystals would react in time, or whether this interface could be grown. Other faces, endings or oxygen contents can give very different values."], "caution": "Some of these results are doubtful; see the notes after them.", "substrate": {"formula": "Mo5Si3", "space_group": "I4/mcm", "lattice_lengths_A": [9.634, 9.634, 4.892], "face": "(110)", "cells_in_the_ending": 1, "outer_planes_before_relaxing": "Mo₂Si, Mo₂ at 1.0 Å, Mo₂Si₂ at 2.4 Å", "on_the_relaxed_bare_face": "each element's outermost atom lies at a depth of 0.0 Å for Si and 0.2 Å for Mo", "bare_work_function_eV": 4.55}, "film": {"formula": "Mo2B", "space_group": "I4/mcm", "lattice_lengths_A": [5.533, 5.533, 4.753], "face": "(211)", "cells_in_the_ending": 1, "outer_planes_before_relaxing": "MoB, Mo₂ at 0.5 Å, MoB at 1.0 Å, MoB at 2.3 Å", "on_the_relaxed_bare_face": "each element's outermost atom lies at a depth of 0.0 Å for B and 0.2 Å for Mo", "note": "The lattice lengths are the unstrained crystal's, and the bare levels the strained film's.", "bare_work_function_eV": 4.76}, "fit": "3 cells of Mo₂B(211) on 3 of Mo₅Si₃(110), with [01-1] along [1-1-1], in 100.0 Å² and 204 atoms; the film is strained by +2.9% and −2.3% in the plane and −0.1% along its normal", "values": {"work_of_separation_J_per_m2": 4.78, "shortest_distance_across_A": 2.12, "contact_potential_eV": 0.21}, "standard_errors": {"work_of_separation_J_per_m2": 0.06, "contact_potential_eV": 0.16, "shortest_distance_across_A": 0.02}, "definitions": {"work_of_separation_J_per_m2": "The energy to part the interface into two relaxed slabs, with the film still strained.", "shortest_distance_across_A": "The shortest distance between an atom of the substrate and one of the film.", "contact_potential_eV": "The film's work function less the substrate's, on the bare faces that join.", "standard_errors": "Rough allowances for tied endings, a field in a slab, charge in r²SCAN's bands or a semimetal's gap on the k-mesh. They aren't statistical, and leave out the method's own error."}, "search": ["the learned potential PET-MAD, with D3's dispersion, relaxed 30 placings of 3 pairs of endings, and has a work of separation of 4.79 J/m² for this one", "Mo₅Si₃ ends, before relaxing and in one cell of its face, in Mo₂Si, Mo₂ at 1.0 Å, Mo₂Si₂ at 2.4 Å", "Mo₂B ends, before relaxing and in one cell of its face, in MoB, Mo₂ at 0.5 Å, MoB at 1.0 Å, MoB at 2.3 Å"], "other_endings": ["in the same DFT with Mo₅Si₃ ending in Si, Mo₂Si at 1.0 Å, Mo₂ at 2.0 Å (the cut goes through a plane of Si₂, and leaves it partly filled, with Si), which ranks 0.21 J/m² behind: contact potential −0.12 eV and work of separation 4.65 J/m², with a bare work function of 4.88 eV for Mo₅Si₃ and B–Si nearest across (its joined cell's furthest atom, of Si, moved 2.12 Å; less sure, for a rearranged joined cell, a rearranged bare slab and a slab that may have changed form)", "in the same DFT with Mo₅Si₃ ending in Si₂, Mo₂Si at 1.0 Å, Mo₂ at 2.0 Å, which ranks 0.76 J/m² behind: contact potential −0.12 eV and work of separation 4.00 J/m², with a bare work function of 4.89 eV for Mo₅Si₃ and B–Si nearest across (its joined cell's furthest atom, of B, moved 0.46 Å; less sure, for a slab that may have changed form)", "another pair of endings ties with the first, in this ranking or in the potential's alone, so its values could have come first"], "bonding": "shortest distance across 2.12 Å (B–Mo, the film's atom first); contacts within 1.17 times their covalent radii and 0.7 Å of both atoms' shortest: B–Mo 8.0 per nm² at 2.12–2.59 Å, Mo–Mo 24.0 per nm² at 2.39–3.37 Å, Mo–Si 8.0 per nm² at 2.50–2.97 Å", "structure": {"cell_A": [[-2.446, 6.812, 0.0], [-12.23, -6.812, 0.0], [0.0, 0.0, 40.32]], "symbols": "Si Si Mo Mo Si Mo Mo Mo Mo Si Si Mo Mo Si Mo Mo Si Si Mo Mo Si Mo Mo Mo Mo Si Si Mo Mo Si Mo Mo Si Si Mo Mo Si Mo Mo Mo Mo Si Si Mo Mo Si Mo Mo Si Si Mo Mo Si Mo Mo Mo Mo Si Si Mo Mo Si Mo Mo Si Si Mo Mo Si Mo Mo Mo Mo Si Si Mo Mo Si Mo Mo Si Si Mo Mo Si Mo Mo Mo Mo Si Si Mo Mo Si Mo Mo B Mo Mo Mo Mo B B Mo Mo Mo Mo B B Mo Mo Mo Mo B B Mo Mo Mo Mo B B Mo Mo Mo Mo B B Mo Mo Mo Mo B B Mo Mo Mo Mo B B Mo Mo Mo Mo B B Mo Mo Mo Mo B B Mo Mo Mo Mo B B Mo Mo Mo Mo B B Mo Mo Mo Mo B B Mo Mo Mo Mo B B Mo Mo Mo Mo B B Mo Mo Mo Mo B B Mo Mo Mo Mo B B Mo Mo Mo Mo B B Mo Mo Mo Mo B", "substrate_atoms": 96, "positions_from_the_learned_potential_A": [[-1.23, 0.0, 7.3], [-3.67, 0.0, 7.3], [-4.89, -2.06, 8.33], [-7.34, 2.07, 8.33], [-4.89, 3.41, 8.32], [-4.89, 1.04, 9.31], [-2.45, -1.03, 9.31], [-6.12, 3.41, 10.7], [-6.12, -3.4, 10.7], [-4.89, -1.11, 10.69], [-7.34, 1.11, 10.69], [-2.44, -1.0, 12.05], [-4.89, 1.0, 12.06], [-4.89, 3.41, 12.96], [-7.34, 2.05, 13.09], [-4.89, -2.05, 13.09], [-3.67, 0.0, 14.09], [-1.22, 0.0, 14.09], [-4.88, 4.73, 15.09], [-4.88, 2.04, 15.07], [-7.33, 3.39, 15.2], [-7.35, 1.0, 16.13], [-4.87, -1.06, 16.13], [-6.1, -3.39, 17.5], [-6.12, 3.32, 17.52], [-2.46, -1.17, 17.44], [-5.03, 1.02, 17.4], [-4.85, -1.04, 18.94], [-7.36, 0.92, 19.12], [-7.34, 3.34, 19.84], [-4.53, 1.57, 19.72], [-4.93, 4.66, 19.77], [-11.01, 0.0, 7.3], [-13.46, 0.0, 7.3], [-2.45, 4.76, 8.33], [-2.44, 2.07, 8.33], [-12.23, -3.4, 8.32], [-12.23, -5.78, 9.31], [-12.23, -1.03, 9.31], [-1.22, 3.41, 10.7], [-3.67, 3.41, 10.7], [-2.44, 5.71, 10.69], [-2.45, 1.11, 10.69], [-12.23, -1.0, 12.05], [-12.23, -5.81, 12.06], [-12.23, -3.41, 12.96], [-2.45, 2.05, 13.09], [-2.45, 4.76, 13.09], [-13.45, 0.0, 14.09], [-11.01, 0.0, 14.09], [-12.24, -2.05, 15.08], [-12.25, -4.76, 15.1], [-2.43, 3.4, 15.19], [-2.42, 0.99, 16.14], [-2.44, 5.8, 16.17], [-3.66, 3.29, 17.45], [-1.22, 3.4, 17.48], [-12.32, -1.01, 17.43], [-12.11, -5.69, 17.56], [-2.47, 5.77, 18.86], [-2.17, 0.76, 19.02], [-2.61, 3.34, 19.71], [-12.34, -4.42, 19.88], [-11.99, -1.74, 19.73], [-6.12, 0.0, 7.3], [-8.57, 0.0, 7.3], [-9.79, -2.06, 8.33], [-9.78, -4.75, 8.33], [-7.34, -3.4, 8.32], [-9.79, 1.04, 9.31], [-7.34, -1.03, 9.31], [-8.56, -3.41, 10.7], [-11.01, -3.4, 10.7], [-9.78, -1.11, 10.69], [-12.23, 1.11, 10.69], [-7.34, -1.0, 12.05], [-9.78, 1.0, 12.06], [-7.34, -3.41, 12.96], [-9.78, -4.76, 13.09], [-9.78, -2.05, 13.09], [-8.56, 0.0, 14.09], [-6.12, 0.0, 14.09], [-7.33, -2.05, 15.09], [-9.77, 2.08, 15.05], [-9.79, -3.39, 15.16], [-12.25, 1.06, 16.11], [-9.8, -0.99, 16.08], [-11.01, -3.37, 17.42], [-8.57, -3.38, 17.42], [-7.25, -1.06, 17.48], [-9.8, 1.16, 17.37], [-9.8, -0.91, 18.7], [-12.29, 0.92, 19.38], [-9.8, -3.38, 19.67], [-9.71, 2.07, 19.7], [-7.61, -1.95, 19.78], [-1.77, 4.62, 33.02], [-3.03, -0.28, 32.83], [-4.04, 3.91, 32.74], [-1.93, 2.3, 32.59], [-2.83, 6.55, 32.4], [-4.3, 1.62, 32.5], [-2.0, 0.56, 30.95], [-1.76, 4.67, 30.79], [-12.48, -4.67, 30.6], [-4.64, 5.02, 30.56], [-3.22, 2.49, 30.19], [-0.43, -0.19, 30.05], [-13.13, -1.13, 28.88], [-2.12, 0.56, 28.68], [-3.12, 4.82, 28.35], [-13.16, -3.43, 28.33], [-11.78, -6.05, 27.91], [-3.0, 2.43, 27.7], [-1.45, 1.66, 26.79], [-13.05, -1.21, 26.57], [-3.54, 0.73, 26.13], [-1.3, -0.68, 26.12], [-2.36, 3.53, 25.77], [-11.63, -6.14, 25.59], [-4.18, 4.4, 24.55], [-1.21, 1.59, 24.32], [-2.25, 5.84, 23.94], [-4.18, 2.02, 23.92], [-2.7, -0.51, 23.55], [-2.37, 3.5, 23.51], [-12.46, -4.37, 22.22], [-4.06, 4.39, 22.19], [-2.51, 1.86, 21.78], [-0.43, 0.18, 21.53], [-13.64, -2.43, 21.6], [-2.97, -0.32, 21.07], [-5.85, 2.35, 33.02], [-7.1, -2.55, 32.83], [-8.11, 1.64, 32.74], [-6.0, 0.02, 32.59], [-6.91, 4.28, 32.4], [-8.38, -0.65, 32.5], [-6.08, -1.71, 30.95], [-5.84, 2.4, 30.79], [-4.33, -0.13, 30.6], [-8.72, 2.75, 30.56], [-7.29, 0.22, 30.19], [-4.5, -2.46, 30.05], [-4.98, 3.41, 28.88], [-6.19, -1.71, 28.68], [-7.19, 2.55, 28.35], [-5.0, 1.11, 28.33], [-3.62, -1.51, 27.91], [-7.08, 0.16, 27.7], [-5.52, -0.61, 26.79], [-4.9, 3.33, 26.57], [-7.61, -1.53, 26.14], [-5.39, -2.96, 26.14], [-6.43, 1.26, 25.8], [-3.42, -1.58, 25.54], [-8.15, 2.04, 24.48], [-5.29, -0.65, 24.33], [-6.36, 3.57, 23.98], [-8.24, -0.3, 23.88], [-6.77, -2.82, 23.68], [-6.53, 1.23, 23.55], [-4.35, 0.38, 22.12], [-8.2, 2.01, 22.12], [-6.6, -0.33, 21.71], [-4.58, -1.93, 21.78], [-5.67, 2.33, 21.67], [-6.78, -2.88, 21.5], [-9.92, 0.08, 33.02], [-11.18, -4.82, 32.83], [-12.19, -0.63, 32.74], [-10.08, -2.25, 32.59], [-10.99, 2.01, 32.4], [-12.45, -2.92, 32.5], [-10.15, -3.99, 30.95], [-9.91, 0.12, 30.79], [-8.4, -2.4, 30.6], [-12.8, 0.48, 30.56], [-11.37, -2.05, 30.19], [-8.58, -4.73, 30.05], [-9.06, 1.14, 28.88], [-10.27, -3.98, 28.68], [-11.27, 0.28, 28.35], [-9.08, -1.16, 28.33], [-7.7, -3.78, 27.91], [-11.16, -2.11, 27.7], [-9.6, -2.88, 26.79], [-8.98, 1.06, 26.57], [-11.69, -3.82, 26.16], [-9.46, -5.25, 26.12], [-10.49, -1.02, 25.79], [-7.57, -3.87, 25.6], [-12.23, -0.22, 24.5], [-9.37, -2.94, 24.33], [-10.37, 1.26, 23.96], [-12.33, -2.54, 23.98], [-10.86, -5.12, 23.66], [-10.53, -1.02, 23.48], [-8.35, -1.99, 22.16], [-12.19, -0.18, 22.13], [-10.78, -2.73, 21.9], [-8.64, -4.3, 21.79], [-9.61, -0.21, 21.32], [-10.84, -5.1, 21.38]], "relaxed_positions_A": [[-1.23, 0.0, 7.3], [-3.67, 0.0, 7.3], [-4.89, -2.06, 8.33], [-7.34, 2.07, 8.33], [-4.89, 3.41, 8.32], [-4.89, 1.04, 9.31], [-2.45, -1.03, 9.31], [-6.12, 3.41, 10.7], [-6.12, -3.4, 10.7], [-4.89, -1.11, 10.69], [-7.34, 1.11, 10.69], [-2.44, -1.0, 12.05], [-4.89, 1.0, 12.06], [-4.89, 3.41, 12.96], [-7.34, 2.05, 13.09], [-4.89, -2.05, 13.09], [-3.67, 0.0, 14.09], [-1.22, 0.0, 14.09], [-4.89, 4.76, 15.1], [-4.88, 2.04, 15.06], [-7.32, 3.39, 15.22], [-7.36, 1.0, 16.15], [-4.88, -1.05, 16.15], [-6.1, -3.4, 17.51], [-6.12, 3.33, 17.52], [-2.45, -1.18, 17.47], [-4.98, 1.05, 17.37], [-4.87, -0.97, 18.91], [-7.36, 0.88, 19.11], [-7.29, 3.33, 19.86], [-4.63, 1.62, 19.67], [-4.95, 4.68, 19.79], [-11.01, 0.0, 7.3], [-13.46, 0.0, 7.3], [-2.45, 4.76, 8.33], [-2.44, 2.07, 8.33], [-12.23, -3.4, 8.32], [-12.23, -5.78, 9.31], [-12.23, -1.03, 9.31], [-1.22, 3.41, 10.7], [-3.67, 3.41, 10.7], [-2.44, 5.71, 10.69], [-2.45, 1.11, 10.69], [-12.23, -1.0, 12.05], [-12.23, -5.81, 12.06], [-12.23, -3.41, 12.96], [-2.45, 2.05, 13.09], [-2.45, 4.76, 13.09], [-13.45, 0.0, 14.09], [-11.01, 0.0, 14.09], [-12.25, -2.04, 15.09], [-12.25, -4.79, 15.13], [-2.42, 3.4, 15.21], [-2.44, 0.98, 16.17], [-2.45, 5.82, 16.17], [-3.65, 3.31, 17.45], [-1.23, 3.38, 17.51], [-12.33, -1.04, 17.45], [-12.12, -5.69, 17.6], [-2.48, 5.79, 18.92], [-2.24, 0.77, 19.04], [-2.64, 3.35, 19.76], [-12.39, -4.45, 19.92], [-11.95, -1.77, 19.74], [-6.12, 0.0, 7.3], [-8.57, 0.0, 7.3], [-9.79, -2.06, 8.33], [-9.78, -4.75, 8.33], [-7.34, -3.4, 8.32], [-9.79, 1.04, 9.31], [-7.34, -1.03, 9.31], [-8.56, -3.41, 10.7], [-11.01, -3.4, 10.7], [-9.78, -1.11, 10.69], [-12.23, 1.11, 10.69], [-7.34, -1.0, 12.05], [-9.78, 1.0, 12.06], [-7.34, -3.41, 12.96], [-9.78, -4.76, 13.09], [-9.78, -2.05, 13.09], [-8.56, 0.0, 14.09], [-6.12, 0.0, 14.09], [-7.34, -2.04, 15.1], [-9.76, 2.06, 15.06], [-9.79, -3.4, 15.17], [-12.24, 1.05, 16.14], [-9.8, -0.99, 16.09], [-11.02, -3.36, 17.43], [-8.58, -3.4, 17.43], [-7.3, -1.09, 17.47], [-9.81, 1.17, 17.4], [-9.78, -0.88, 18.71], [-12.29, 0.86, 19.45], [-9.82, -3.42, 19.69], [-9.69, 2.06, 19.74], [-7.6, -1.97, 19.78], [-1.77, 4.62, 33.08], [-3.03, -0.28, 32.88], [-4.04, 3.9, 32.8], [-1.93, 2.29, 32.64], [-2.84, 6.55, 32.45], [-4.3, 1.62, 32.55], [-2.0, 0.55, 31.0], [-1.76, 4.66, 30.84], [-12.48, -4.67, 30.65], [-4.65, 5.02, 30.62], [-3.22, 2.49, 30.25], [-0.43, -0.2, 30.1], [-13.13, -1.13, 28.93], [-2.12, 0.56, 28.73], [-3.12, 4.82, 28.4], [-13.16, -3.44, 28.39], [-11.78, -6.06, 27.97], [-3.01, 2.42, 27.76], [-1.45, 1.66, 26.84], [-13.06, -1.21, 26.63], [-3.53, 0.73, 26.2], [-1.3, -0.69, 26.16], [-2.36, 3.51, 25.8], [-11.59, -6.16, 25.61], [-4.2, 4.38, 24.59], [-1.2, 1.58, 24.35], [-2.26, 5.81, 24.01], [-4.17, 2.0, 23.97], [-2.71, -0.53, 23.58], [-2.37, 3.48, 23.54], [-12.47, -4.4, 22.25], [-4.02, 4.38, 22.19], [-2.53, 1.83, 21.84], [-0.42, 0.12, 21.54], [-13.61, -2.44, 21.66], [-2.92, -0.35, 21.16], [-5.85, 2.35, 33.08], [-7.1, -2.55, 32.88], [-8.11, 1.63, 32.8], [-6.0, 0.02, 32.64], [-6.91, 4.28, 32.45], [-8.38, -0.65, 32.55], [-6.08, -1.72, 31.0], [-5.84, 2.39, 30.84], [-4.33, -0.13, 30.65], [-8.72, 2.75, 30.62], [-7.3, 0.22, 30.25], [-4.51, -2.47, 30.1], [-4.98, 3.41, 28.93], [-6.2, -1.71, 28.73], [-7.2, 2.55, 28.4], [-5.01, 1.11, 28.39], [-3.62, -1.51, 27.97], [-7.08, 0.15, 27.76], [-5.52, -0.61, 26.84], [-4.9, 3.33, 26.63], [-7.62, -1.55, 26.21], [-5.38, -2.96, 26.17], [-6.45, 1.23, 25.81], [-3.4, -1.59, 25.58], [-8.2, 2.04, 24.53], [-5.26, -0.66, 24.37], [-6.36, 3.55, 24.04], [-8.24, -0.31, 23.92], [-6.79, -2.83, 23.68], [-6.51, 1.2, 23.57], [-4.35, 0.36, 22.16], [-8.18, 2.01, 22.14], [-6.57, -0.34, 21.75], [-4.56, -1.94, 21.81], [-5.64, 2.31, 21.73], [-6.78, -2.9, 21.5], [-9.93, 0.08, 33.08], [-11.18, -4.82, 32.88], [-12.19, -0.64, 32.8], [-10.08, -2.25, 32.64], [-10.99, 2.01, 32.45], [-12.45, -2.92, 32.55], [-10.15, -3.99, 31.0], [-9.92, 0.12, 30.84], [-8.4, -2.4, 30.65], [-12.8, 0.48, 30.62], [-11.37, -2.05, 30.25], [-8.58, -4.74, 30.1], [-9.06, 1.14, 28.93], [-10.27, -3.98, 28.73], [-11.27, 0.28, 28.4], [-9.08, -1.17, 28.39], [-7.7, -3.78, 27.97], [-11.16, -2.12, 27.76], [-9.6, -2.88, 26.84], [-8.98, 1.06, 26.63], [-11.67, -3.83, 26.22], [-9.44, -5.24, 26.16], [-10.51, -1.05, 25.79], [-7.53, -3.88, 25.61], [-12.3, -0.2, 24.57], [-9.35, -2.96, 24.39], [-10.38, 1.24, 24.01], [-12.34, -2.52, 24.01], [-10.88, -5.13, 23.68], [-10.49, -1.04, 23.48], [-8.36, -2.01, 22.18], [-12.18, -0.18, 22.17], [-10.77, -2.77, 21.93], [-8.65, -4.33, 21.81], [-9.58, -0.21, 21.34], [-10.85, -5.13, 21.41]], "largest_force_eV_per_A": 0.069}, "notes_on_the_results": {"warnings": ["In the joined cell, through much of the slab of Mo₂B, some distances between neighbours have changed by about 0.4 Å beyond any strain, so it may no longer have the structure that is named."]}, "run_times": ["structure search with the learned potential PET-MAD and D3 (204 atoms): 690 s on 16 vCPUs (AMD EPYC).", "r²SCAN+rVV10 relaxation of a slab in our DFT code, 7 runs (96 to 204 atoms): 95 to 883 s each on 16 vCPUs (AMD EPYC, Intel Xeon).", "r²SCAN+rVV10 single point of a slab in our DFT code, 3 runs (204 atoms): 207 to 245 s each on 60 vCPUs (Intel Xeon).", "r²SCAN+rVV10 single point of a slab in our DFT code, 4 runs (96 to 108 atoms): 78 to 164 s each on 16 vCPUs (AMD EPYC, Intel Xeon)."]}